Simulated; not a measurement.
{"formula": "C16H16CuN2O5", "space_group": "P-1", "property": "effective masses", "method": {"name": "r²SCAN+rVV10 without spin–orbit coupling or phonons, as the bare bands' conductivity masses, averaged over each edge's carriers at 300 K", "program": "The DFT code and BoltzTraP2 26.3.1"}, "notes": ["A carrier's mass is the harmonic mean over directions.", "The distance to the next band is the least at one k-point, among the states within 0.1 eV of the edge.", "The moments are held in their order, which a real crystal may have lost at 300 K. Another order, even of nearly the same energy, can halve or double a heavy mass.", "Values are capped at 50 mₑ. A heavier mass is only rough, and the interpolation's noise can make it far too light.", "Coordinates of k are in the reciprocal axes of the conventional cell.", "The remaining notes are on the crystal's structure and ground state.", "r²SCAN binds monovalent Cu in oxides too weakly against divalent Cu and the metal, by about 0.1 eV for each Cu atom in our test against measurement. So it makes Cu₂O unstable against CuO and Cu, though the real one is stable.", "Without a U, the gap in r²SCAN+rVV10 of a compound with moments on an open d shell can be several times too narrow.", "r²SCAN+rVV10 can choose the wrong magnetic order, or give one to a crystal that really has none."], "caution": "Some of these results are doubtful; see the notes after them.", "structure": {"cell": {"a": 7.085, "b": 10.464, "c": 10.822, "alpha": 93.69, "beta": 106.28, "gamma": 102.72}, "sites": [["N", "2i", 0.1393, 0.3098, 0.0205], ["N", "2i", 0.2515, 0.4572, 0.2439], ["H", "2i", 0.0154, 0.1231, 0.9165], ["H", "2i", 0.023, 0.1966, 0.7054], ["H", "2i", 0.097, 0.3798, 0.5794], ["H", "2i", 0.119, 0.8929, 0.5114], ["H", "2i", 0.1038, 0.5399, 0.6518], ["H", "2i", 0.2815, 0.4652, 0.4381], ["H", "2i", 0.33, 0.4932, 0.6688], ["H", "2i", 0.2853, 0.5926, 0.903], ["H", "2i", 0.3868, 0.7082, 0.0821], ["H", "2i", 0.3647, 0.0945, 1.0082], ["H", "2i", 0.3932, 0.9211, 0.2475], ["H", "2i", 0.3604, 0.1008, 0.7277], ["H", "2i", 0.4345, 0.7088, 0.4873], ["H", "2i", 0.405, 0.1522, 0.3005], ["H", "2i", 0.4526, 0.7847, 0.7831], ["H", "2i", 0.4547, 0.0821, 0.5933], ["Cu", "2i", 0.1349, 0.2638, 0.1946], ["C", "2i", 0.0071, 0.944, 0.5252], ["C", "2i", 0.0739, 0.2265, 0.9098], ["C", "2i", 0.0811, 0.2688, 0.792], ["C", "2i", 0.1231, 0.1139, 0.3958], ["C", "2i", 0.159, 0.4023, 0.7871], ["C", "2i", 0.171, 0.4552, 0.6639], ["C", "2i", 0.2158, 0.4394, 0.0181], ["C", "2i", 0.2279, 0.4879, 0.9037], ["C", "2i", 0.2359, 0.8905, 0.9065], ["C", "2i", 0.281, 0.5225, 0.1446], ["C", "2i", 0.3073, 0.524, 0.3628], ["C", "2i", 0.366, 0.6575, 0.1635], ["C", "2i", 0.3922, 0.6594, 0.3887], ["C", "2i", 0.4217, 0.729, 0.2871], ["C", "2i", 0.4038, 0.0042, 0.9815], ["C", "2i", 0.5057, 0.875, 0.3058], ["O", "2i", 0.0569, 0.9078, 0.8851], ["O", "2i", 0.1031, 0.2273, 0.363], ["O", "2i", 0.2383, 0.0514, 0.3662], ["O", "2i", 0.273, 0.7852, 0.8708], ["O", "2i", 0.4585, 0.2332, 0.267]], "relaxed_in": "r²SCAN+rVV10", "starting_structure": "a measured one from the Crystallography Open Database"}, "values": {"electron_mass_mₑ": "over 50", "electron_masses_by_direction_mₑ": {"along c": "over 50", "at 9° from the normal to the bc plane": "over 50", "at 5° from the normal to the ac plane": "over 50"}, "electron_density_of_states_mass_mₑ": 18, "effective_density_of_conduction_states_at_300_K_per_cm3": 2e+21, "conduction_bottom_at": "zone-boundary point k = (0.5, 0, 0)", "distance_to_the_next_conduction_band_of_its_spin_eV": 0.41, "hole_mass_mₑ": "over 50", "hole_masses_by_direction_mₑ": {"at 12° from [110]": "over 50", "at 19° from [1−11]": "over 50", "at 7° from [1−1−1]": "over 50"}, "hole_density_of_states_mass_mₑ": 15, "effective_density_of_valence_states_at_300_K_per_cm3": 1.4e+21, "valence_top_at": "zone-boundary point k = (0, 0.5, −0.5)", "distance_to_the_next_valence_band_of_its_spin_eV": 0.13}, "ground_state": {"method": "r²SCAN+rVV10", "program": "dft", "energy_above_hull_meV_per_atom": 183, "magnetic_order": "antiferromagnetic", "kind_of_order_is_decided_in_this_method": false}, "notes_on_the_results": {"notes": ["Electrons, whose edge lies at the zone-boundary point k = (0.5, 0, 0): 95 mₑ along c, 920 at 9° from the normal to the bc plane and 1100 at 5° from the normal to the ac plane, with a harmonic mean of 240. Their density-of-states mass, with all bands and valleys, is 18.3 mₑ. At the edge's own wavevector, the next band of its spin lies 0.42 eV higher. Among the states within 0.1 eV of the edge, that vertical distance falls to about 0.41 eV.", "Holes, whose edge lies at the zone-boundary point k = (0, 0.5, −0.5): 120 mₑ at 12° from [110], 220 at 19° from [1−11] and 300 at 7° from [1−1−1], with a harmonic mean of 180. Their density-of-states mass, with all bands and valleys, is 14.7 mₑ. At the edge's own wavevector, the next band of its spin lies 0.19 eV lower. Among the states within 0.1 eV of the edge, that vertical distance falls to about 0.13 eV.", "The gap of these bands, 1.86 eV, is well under HSE06's, 3.80, but HSE06 can overstate the gaps of such compounds, so either may be the nearer.", "The remaining notes are on the crystal's structure and ground state.", "Its volume ends 7% smaller than in the measured structure from which it began. The calculation leaves out thermal and zero-point expansion.", "The magnetic order is undecided, since the lowest states are too close to rank with confidence.", "The gap depends on the order: in r²SCAN+rVV10 and on the same k-points, another state, with a net moment of 1.0 μB per formula unit, has a gap that is 0.14 eV narrower."], "on_the_method": {"known_error": "We have no test on magnets or on bands as narrow as its electrons' and holes', whose masses depend strongly on the functional, and whose real carriers often hop as small polarons."}}, "run_times": {"this_property": ["r²SCAN+rVV10 single point with band energies, 4 runs (80 atoms, 60 k-points, spin-polarised): from 2.2 min (bands at 40 k-points) to 6.8 min (bands at 320 k-points) on 16 vCPUs (AMD EPYC), summing to 18 min.", "BoltzTraP2, band interpolation and Boltzmann transport (80 atoms, 8 bands, 43 irreducible k-points): 3 s on 4 vCPUs (AMD EPYC).", "Together these used 4.7 vCPU-hours."]}}